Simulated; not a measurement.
{"formula": "C14H10Br2CuN4", "space_group": "P2_1/c", "property": "band gap and magnetic moments under pressure", "method": {"name": "r²SCAN+rVV10, from cells of slightly less and more volume with the shape and atoms relaxed, at 0 K", "program": "dft", "known_error": "In our tests of r²SCAN on nine mostly stiff crystals without moments, the gap's dE/d ln V was on average 1.0 eV from the measured one and its dE/dP 7 meV per GPa, though a soft crystal's error per GPa can be many times that, and those tests say nothing of a magnet's slopes."}, "notes": ["Its molecules, chains or layers are only weakly bound to one another, so the modulus, and any slope per GPa, is rough.", "The remaining notes are on the crystal's structure and ground state.", "Without a U, the gap in r²SCAN+rVV10 of a compound with moments on an open d shell can be several times too narrow.", "r²SCAN+rVV10 can choose the wrong magnetic order, or give one to a crystal that really has none."], "caution": "Some of these results are doubtful; see the notes after them.", "structure": {"cell": {"a": 4.015, "b": 12.493, "c": 13.419, "beta": 94.21}, "sites": [["Cu", "2a", 0, 0, 0], ["C", "4e", 0.0638, 0.2275, 0.7801], ["C", "4e", 0.06, 0.6776, 0.183], ["C", "4e", 0.1433, 0.7227, 0.5381], ["C", "4e", 0.1797, 0.6793, 0.0884], ["C", "4e", 0.3386, 0.5874, 0.0429], ["C", "4e", 0.4005, 0.5869, 0.9414], ["C", "4e", 0.4416, 0.0016, 0.6009], ["N", "4e", 0.024, 0.6353, 0.579], ["N", "4e", 0.075, 0.1349, 0.8291], ["H", "4e", 0.0576, 0.6061, 0.2285], ["H", "4e", 0.1602, 0.2256, 0.7067], ["H", "4e", 0.2201, 0.7109, 0.4634], ["H", "4e", 0.3214, 0.6534, 0.8935], ["H", "4e", 0.406, 0.0037, 0.6803], ["Br", "4e", 0.4049, 0.0806, 0.1209]], "relaxed_in": "r²SCAN+rVV10", "starting_structure": "a measured one from the Crystallography Open Database"}, "values": {"gap_slope_with_pressure_meV_per_GPa": -21.6, "gap_slope_with_log_volume_eV": 0.3, "least_direct_gap_slope_with_log_volume_eV": 0.21, "log_moment_slope_with_log_volume": null, "hydrostatic_bulk_modulus_GPa": 14.1}, "ground_state": {"method": "r²SCAN+rVV10", "program": "dft", "energy_above_hull_meV_per_atom": 308, "band_gap_eV": 1.23, "magnetic_order": "antiferromagnetic"}, "notes_on_the_results": {"notes": ["With 2% less and more volume (steps of 0.02 in ln V), and the shape and atoms relaxed, in the same magnetic order, the pressure changes by +0.31 and −0.25 GPa, which is a bulk modulus of 14.1 GPa. Each 1% of volume changes a by 0.75%, b by −0.02% and c by 0.27%, and the angles too.", "The r²SCAN+rVV10 gap changes by −7 meV when squeezed and by +5 meV when stretched, so dE/d ln V is 0.30 eV and dE/dP is −21.6 meV per GPa.", "The least direct gap changes by −5 meV when squeezed and by +4 meV when stretched, so its dE/d ln V is 0.21 eV and its dE/dP is −14.9 meV per GPa.", "The moments are too weak for a slope, at 0.038 μB per atom. From the squeezed cell to the stretched one, the integral of the spin density's size is 0.038, 0.038 and 0.038 μB per atom.", "A slope of under 1 eV in the volume is within the method's error, so even its sign is unsure."]}, "run_times": {"this_property": ["r²SCAN+rVV10 relaxation in a fixed cell, 9 runs (124 atoms, 45 k-points, spin-polarised): from 69 s (3 steps) to 3.4 min (4 steps) on 16 vCPUs, summing to 20 min.", "r²SCAN+rVV10 single point with band energies, 3 runs (124 atoms, 45 k-points, bands at 17 k-points, spin-polarised): 46 to 81 s each on 16 vCPUs, summing to 3.0 min.", "Together these used 6.0 vCPU-hours."]}}